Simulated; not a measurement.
{"formula": "Ba2InGe3", "space_group": "Cm", "property": "relaxed structure and formation energy", "method": {"name": "r²SCAN", "program": "dft", "known_error": "On alloys and other crystals with few anions or none in our tests, it missed measured formation enthalpies by 0.05 eV per atom and volumes by 1.5% on average. Its competing phases and elements may have used any of our builds. Put on one zero, their energies agreed within 0.13 meV per atom in nine of ten, but about one magnetic run in fifty ended in another state."}, "notes": ["The hull is built from a list of measured and predicted phases of these elements, in the same method. Most of those were relaxed by a learned potential and then loosely by DFT, which in a few left the potential's cell as it was.", "The states at the Fermi level are averaged over about 0.1 eV.", "A label such as Ba1 counts that element's sites, in the structure's order.", "The formation energy is relative to bcc Ba, tetragonal In and diamond Ge.", "Our list of phases has no other structure of this formula, so none was compared."], "structure": {"cell": {"a": 13.092, "b": 4.418, "c": 7.625, "beta": 125.69}, "sites": [["Ba", "2a", 0, 0, 0], ["Ba", "2a", 0.4973, 0, 0.5056], ["In", "2a", 0.2195, 0, 0.5562], ["Ge", "2a", 0.2935, 0, 0.9754], ["Ge", "2a", 0.7126, 0, 0.0528], ["Ge", "2a", 0.7888, 0, 0.4482]], "relaxed_in": "r²SCAN", "before_relaxation": {"source": "a calculated one from the Alexandria database", "space_group": "Cm", "cell": {"a": 12.638, "b": 4.739, "c": 7.732, "beta": 127.39}, "sites": [["Ba", "2a", 0, 0, 0], ["Ba", "2a", 0.4933, 0, 0.4967], ["In", "2a", 0.2358, 0, 0.5771], ["Ge", "2a", 0.2578, 0, 0.9484], ["Ge", "2a", 0.7367, 0, 0.0641], ["Ge", "2a", 0.7619, 0, 0.4214]]}}, "values": {"formation_energy_eV_per_atom": -0.586, "energy_above_hull_meV_per_atom": 51, "cohesive_energy_eV_per_atom": 3.6, "band_gap_eV": 0.0, "states_at_fermi_level_per_eV_per_atom": 0.43, "unenhanced_sommerfeld_coefficient_mJ_per_K2_per_mol_of_atoms": 1.0, "density_g_per_cm3": 5.63, "volume_Å3_per_atom": 29.85, "magnetic_order": "none", "dimensions_of_bonding": 3, "is_polar": true, "nearest_neighbours_Å": {"Ge–Ge": 2.56, "In–Ge": 2.69, "Ba–Ge": 3.3}, "neighbours": {"Ba1": "5 Ge (2 at 3.39, 2 at 3.41 and 1 at 3.43 Å) and 3 In (1 at 3.47 and 2 at 3.91 Å) [4 more Ge at 3.95 to 4.01 Å]", "Ba2": "4 Ge (1 at 3.30, 2 at 3.34 and 1 at 3.41 Å) and 2 In at 3.49 Å [4 more Ge at 3.96 to 4.07 Å]", "In": "3 Ge (2 at 2.69 and 1 at 2.75 Å) and 6 Ba at 3.47 to 3.91 Å", "Ge1": "2 Ge at 2.66 Å, 1 In at 2.75 Å and 3 Ba (1 at 3.30 and 2 at 3.41 Å) [3 more Ba at 3.95 to 4.07 Å]", "Ge2": "3 Ge (1 at 2.56 and 2 at 2.66 Å) and 3 Ba (2 at 3.39 and 1 at 3.41 Å) [3 more Ba at 3.96 to 4.01 Å]", "Ge3": "1 Ge at 2.56 Å, 2 In at 2.69 Å and 3 Ba (2 at 3.34 and 1 at 3.43 Å) [3 more Ba at 3.97 to 4.09 Å]"}, "lowest_mixture_of_other_formulas": [{"formula": "BaGe2", "space_group": "Pnma", "share_of_atoms": 0.75, "formation_energy_eV_per_atom": -0.631, "structure_is_from": "the Materials Project"}, {"formula": "BaIn2", "space_group": "Imma", "share_of_atoms": 0.25, "formation_energy_eV_per_atom": -0.655, "structure_is_from": "the Materials Project"}], "energy_above_that_mixture_meV_per_atom": 51}, "notes_on_the_results": {"notes": ["DFT reaches this structure both by itself and after a learned potential has taken the relaxation's first steps. No distortion of lower symmetry was looked for, except any that an order of spins or orbitals brings, so the crystal may be unstable against one.", "No moments survive from a start with parallel spins."]}, "run_times": {"relaxation_and_ground_state": ["The learned potential PET-MAD, first guess at the structure, which DFT may not use (6 atoms): 13 s on 4 vCPUs (AMD EPYC).", "r²SCAN single point, 5 runs (6 atoms): from 13 s (192 k-points, light settings) to 36 s (540 k-points) on 4 vCPUs (AMD EPYC), summing to 1.8 min.", "r²SCAN relaxation (6 atoms, 240 k-points, 5 steps): 18 s on 16 vCPUs (AMD EPYC).", "r²SCAN relaxation, 2 runs (6 atoms): 16 s (72 k-points, 4 steps) and 30 s (96 k-points, 7 steps) on 4 vCPUs (AMD EPYC).", "r²SCAN single point with band energies (6 atoms, 270 k-points, bands at 362 k-points): 17 s on 16 vCPUs (AMD EPYC).", "Together these used 20 vCPU-minutes."]}}